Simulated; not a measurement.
{"formula": "Sb2S3", "space_group": "C2/m", "property": "point defect", "of": {"defect": "Mn on Sb's site", "site": ["Sb", "4i", 0.1284, 0, 0.4894]}, "method": {"name": "r²SCAN+rVV10 supercell at one k-point, searched from several starting structures in PBEsol, corrected for its size, and set against HSE06's band edges", "program": "VASP 6.6.1, with our DFT code for the band edges and the permittivity, and pydefect 0.10.1 for the correction", "known_error": "Twenty-nine levels of Ti to Cu, nearly all in tetrahedral semiconductors, were 0.2 eV from measured ones on average, but both in gaps of over 3.5 eV were 0.8 too high; formation energies were 0.5 eV off for Schottky and Frenkel pairs, nearly all in halides, and a like calculation of neutral oxygen vacancies was 0.8 eV off."}, "notes": ["Charges from +4 to −4 were calculated, in a supercell of 50 atoms whose images lie 11.2 Å apart. There, at one mean-value k-point, away from Γ, VASP relaxed 54 defect structures with PBEsol, and then, with r²SCAN+rVV10, the best at each charge that the defect held. A relaxation stops, often at its first step in the second functional, once it is predicted to gain under 4 meV more in the first or 8 meV in the second, and that gain is counted. One that runs out of steps may have up to 50 meV left. The size correction (after Kumagai and Oba) uses a static permittivity of 9 to 70 by axis. Of two sites it is on the one that is lowest at a charge of +4, by 0.65 eV in PBEsol. Its other charges were started only there, and on another site its levels may differ.", "The remaining notes are on the crystal's structure and ground state.", "The gap in r²SCAN+rVV10 is typically 20 to 30% too narrow, by our tests."], "caution": "Some of these results are doubtful; see the notes after them.", "structure": {"cell": {"a": 13.762, "b": 3.805, "c": 11.176, "beta": 80.95}, "sites": [["Sb", "4i", 0.1284, 0, 0.4894], ["Sb", "4i", 0.2847, 0, 0.8319], ["S", "4i", 0.1342, 0, 1.0729], ["S", "4i", 0.2925, 0, 0.3682], ["S", "4i", 0.4263, 0, 0.6556]], "relaxed_in": "r²SCAN+rVV10", "starting_structure": "a guess, made by putting other elements into a known structure and scaling its cell"}, "values": {"host_band_gap_eV": 1.61, "stable_charges": [1, 0, -1], "further_charges_may_be_stable": true, "transition_levels": [{"charges": "+1/0", "above_valence_band_eV": 0.23, "below_conduction_band_eV": 1.38}, {"charges": "0/-1", "above_valence_band_eV": 0.61, "below_conduction_band_eV": 0.99}], "formation_energy_with_fermi_level_at_valence_band_top_eV": {"+4": 1.25, "+1": 0.67, "0": 0.9, "-1": 1.51, "-3": 4.97, "-4": 6.38}, "formation_energy_with_fermi_level_in_mid_gap_eV": 0.71, "growth_for_these_energies": {"favours_the_defect": "most", "chemical_potentials_from_elements_at_0_K_eV": {"Mn": -2.25, "Sb": -0.36}, "in_equilibrium_with": ["solid SbS₂ (structure by analogy)", "solid MnSb₄S₇ (structure by analogy)"]}, "unpaired_electrons": {"+1": 3, "0": 4, "-1": 5}, "capture_of_a_carrier": {"charge_before": 0, "captures": "electron", "zero_phonon_line_eV": 0.99, "relaxation_energy_eV": 0.54, "mean_phonon_energy_meV": 29, "huang_rhys_factor": 18.4, "classical_barrier_to_nonradiative_capture_eV": 0.1, "emission_peak_if_radiative_eV": 0.45, "emission_width_at_300_K_eV": 0.41}}, "ground_state": {"method": "r²SCAN+rVV10", "program": "our DFT code", "energy_above_hull_meV_per_atom": 50, "magnetic_order": "none"}, "notes_on_the_results": {"notes": ["Aligned by the mean electrostatic potential, HSE06's valence-band top lies 0.23 eV below r²SCAN+rVV10's, and its conduction-band bottom 0.16 eV above r²SCAN+rVV10's, whose gap is 1.21 eV with the supercell's settings. These values leave out spin–orbit coupling, which narrows the ground state's gap by 0.04 eV. Unless it is said below, a deep level stays put while those edges move, so its depth changes by that edge's shift.", "At a charge of +1, with three unpaired electrons and 89% of the atoms' spin on one Mn, it has 5 S at 2.16 to 2.37 Å, where Sb had 5 S at 2.44 to 2.81 Å, and lies 0.5 Å off the site. At a charge of 0, with four unpaired electrons and 91% of the atoms' spin on one Mn, it has 5 S at 2.40 to 2.43 Å, where Sb had 5 S at 2.44 to 2.81 Å, and lies 0.4 Å off the site. At a charge of −1, with five unpaired electrons and 96% of the atoms' spin on one Mn, it has 5 S at 2.39 to 2.58 Å, where Sb had 5 S at 2.44 to 2.81 Å, and lies 0.5 Å off the site.", "At a charge of 0 the defect can capture an electron from the conduction-band bottom, which frees 0.99 eV. The atoms then move, by 2.9 amu^½ Å in mass-weighted distance, and give 0.54 eV to phonons, so the emission peaks at 0.45 eV. Of that relaxation, 0.15 eV is the correction for the cell's size, mostly for the ions' polarisation beyond it. The motion and its forces are only those within the cell. By the forces that set off that motion, the phonons' mean energy is 29 meV, and so the Huang–Rhys factor is 18. That makes the band 0.30 eV wide at half its height in the cold, and 0.41 eV at 300 K. The two states' parabolas cross 0.10 eV up, which is the classical barrier to capture without light. Any error in HSE06's gap passes into these energies. Stiff modes rule the phonons' mean energy, so the Huang–Rhys factor is a lower bound. This isn't the light of a transition within Mn's own d or f shells, which wasn't calculated. In our tests in GaN, this method's emission peaks were 0.15 to 0.9 eV too low.", "Where Mn has a partly filled d or f shell, its levels are less sure, since r²SCAN misplaces such a shell. At a charge of +2 a state with two unpaired electrons lay lowest in PBEsol, but had some of its charge in a band. So the one that was kept, with no unpaired electrons, may be an excited state, and that charge more stable than it seems.", "With the Fermi level at the valence-band top, the formation energy is 1.90 eV at a charge of +2. By these runs that charge is never stable, and in a larger cell the defect may not keep it.", "Elemental Mn is taken as antiferromagnetic, body-centred cubic δ-Mn. That came out below α-Mn, the real form at room temperature, in the collinear magnetic orders that we calculated. With the Fermi level less than 0.10 eV below the conduction-band bottom its energy is below zero, so it would form until it had pushed the Fermi level back.", "At a charge of +4 and −3, where it isn't stable, the last carriers may be the band's own, which only so small a cell holds near the defect. The level (+1/0) lies inside r²SCAN's own valence band, and would leave the gap if it moved with that edge to HSE06's. Only the nearest neighbours are listed, so longer bonds may be left out.", "The remaining notes are on the crystal's structure and ground state.", "The crystal's relaxation moved far from the starting structure.", "Started from a learned potential's guess instead, DFT relaxes the crystal into another form, with space group C2/m and 26.08 Å³ per atom, which is 12 meV per atom lower.", "The crystal lies 50 meV per atom above another structure of this formula, one from the Materials Project in space group Pnma."]}, "run_times": {"this_property": ["Our DFT code, r²SCAN single point, 2 runs (10 atoms): 7 s (36 k-points) and 14 s (144 k-points) on 4 vCPUs (AMD EPYC).", "Our DFT code, r²SCAN single point with band energies (10 atoms, 36 k-points, bands at 98 k-points): 6 s on 16 vCPUs (AMD EPYC).", "Our DFT code, r²SCAN single point with band energies, 2 runs (10 atoms, 36 k-points): 9 s (bands at 15 k-points) and 12 s (bands at 31 k-points) on 4 vCPUs (AMD EPYC).", "Our DFT code, HSE06 single point with band energies (10 atoms, 60 k-points, bands at 3 k-points): 2.5 min on 16 vCPUs (AMD EPYC).", "Our DFT code, r²SCAN single point with band energies (10 atoms, 96 k-points, bands at 4 k-points): 12 s on 4 vCPUs (Intel Xeon).", "Our DFT code, r²SCAN DFPT Γ-point phonons, permittivity and Born charges with their ground state (10 atoms, 96 k-points, further k-points of its own for the field's response): 47 s on 16 vCPUs (AMD EPYC).", "Our DFT code, r²SCAN DFPT Γ-point phonons with their ground state (10 atoms, 405 k-points): 82 s on 16 vCPUs (AMD EPYC).", "pydefect, finite-size charge corrections, 64 runs: 2 to 4 s each on 4 vCPUs, summing to 2.5 min.", "Its runs, timed or not, include those on the perfect crystal, and any on an element, but not those behind its hull of competing phases."]}}